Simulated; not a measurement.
{"formula": "BaZn2(PO4)2", "space_group": "R-3", "property": "spin–orbit splittings at the band edges", "method": {"name": "r²SCAN with spin–orbit coupling", "program": "dft", "known_error": "In our tests on 11 semiconductors with no atom heavier than tellurium, r²SCAN's split-off energies were typically 5% under the measured ones (in Carrier and Wei, arXiv:cond-mat/0403409), while its gaps are usually too narrow, and its spin splittings have had only one test against measurement (Sakano et al., arXiv:1205.3005)."}, "notes": ["The bands, and so the gap, were made self-consistent with spin–orbit coupling, with no atom moved.", "The crystal has an inversion, which with time reversal keeps every level twofold, so no band's spins are split.", "Coordinates of k are in the reciprocal axes of the conventional cell.", "The remaining notes are on the crystal's structure and ground state.", "The gap in r²SCAN is typically 20 to 30% too narrow, by our tests."], "structure": {"cell": {"a": 4.861, "c": 23.201}, "sites": [["Ba", "3a", 0, 0, 0], ["Zn", "6c", 0, 0, 0.172], ["P", "6c", 0, 0, 0.4255], ["O", "6c", 0, 0, 0.3603], ["O", "18f", 0.013, 0.3093, 0.5525]], "relaxed_in": "r²SCAN", "starting_structure": "a calculated one from the Open Quantum Materials Database"}, "values": {"r²SCAN_gap_without_the_coupling_eV": 4.87, "r²SCAN_gap_with_the_coupling_eV": 4.86, "valence_top_at": "near k = (0.65, −0.31, 0.58)", "conduction_bottom_at": "Γ", "valence_spin_splitting_meV": 0, "valence_spin_splitting_coefficient_α_eV_Å": 0, "conduction_spin_splitting_meV": 0, "conduction_spin_splitting_coefficient_α_eV_Å": 0}, "ground_state": {"method": "r²SCAN", "program": "dft", "energy_above_hull_meV_per_atom": 25, "magnetic_order": "none"}, "notes_on_the_results": {"notes": ["Without the coupling, neither edge is a threefold level that lies clear of the other bands, so no split-off energy is given.", "The remaining notes are on the crystal's structure and ground state.", "The crystal lies 25 meV per atom above another structure of this formula, a measured one (COD 8104456) in space group P2_1/c."]}, "run_times": {"this_property": ["r²SCAN+SOC single point with band energies (13 atoms, 64 k-points, with a search for the band edges over many further k-points): 14 s on 16 vCPUs (AMD EPYC)."]}}